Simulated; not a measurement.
{"formula": "CuZnSe2", "space_group": "Pmn2_1", "property": "electric field gradients and quadrupole couplings", "method": {"name": "r²SCAN", "program": "dft", "known_error": "In our tests on 74 crystals, 83 quadrupole couplings of various elements lay typically 10% from the measured ones, and within 25% four times in five, though small ones can be far off."}, "notes": ["The gradients are for atoms at rest. Vzz is the tensor's principal value of largest size. A coupling is the size of eQVzz/h, for the isotope's tabulated quadrupole moment Q (Stone, IAEA, INDC(NDS)-0833, 2021). A site's number counts its element's sites in the structure's order."], "caution": "Some of these results are doubtful; see the notes after them.", "values": {"sites": {"Cu": {"Vzz_1e21_V_per_m2": -1.16, "asymmetry": 0.54, "Vzz_axis": "towards a neighbouring Se", "isotope": "63Cu", "quadrupole_coupling_size_MHz": 6.16, "highest_NQR_line_MHz": 3.23}, "Zn": {"Vzz_1e21_V_per_m2": -0.31, "asymmetry": 0.37, "isotope": "67Zn", "quadrupole_coupling_size_MHz": 0.926, "highest_NQR_line_MHz": 0.271}, "Se1": {"Vzz_1e21_V_per_m2": 2.4, "asymmetry": 0.94}, "Se2": {"Vzz_1e21_V_per_m2": 1.68, "asymmetry": 0.88}}}, "structure": {"cell": {"a": 3.951, "b": 7.902, "c": 5.486}, "sites": [["Cu", "2a", 0, 0.1215, 0], ["Zn", "2a", 0, 0.6296, 0.0114], ["Se", "2a", 0, 0.3694, 0.2509], ["Se", "2a", 0, 0.8838, 0.2655]], "relaxed_in": "r²SCAN", "starting_structure": "a calculated one from the Alexandria database"}, "ground_state": {"method": "r²SCAN", "program": "dft", "energy_above_hull_meV_per_atom": 47, "magnetic_order": "none"}, "notes_on_the_results": {"notes": ["By Löwdin's projections, Cu's d orbitals hold 9.64 electrons, and dxy + dx²−y² − (dxz + dyz)/2 − dz² is −0.03, with z along the axis of Vzz. These counts move charge from anions to cations, so they compare only between sites with like neighbours, and to about 0.03 electron. A positive imbalance makes Vzz more positive, but uneven p orbitals, which aren't counted, often outweigh it.", "At Zn, Se1 and Se2, a coarser mesh of k-points may change the gradient by up to a quarter, or by 0.04 × 10²¹ V/m² where it is small.", "Where the asymmetry is near 1, Vzz's sign and axis say little.", "The remaining notes are on the crystal's structure and ground state.", "Another structure of this formula, one from Alexandria in space group R3m, lies 6 meV per atom below the crystal."]}, "run_times": {"this_property": ["r²SCAN single point with electric field gradients, 2 runs (8 atoms): 21 s (1,120 k-points) and 43 s (2,310 k-points) on 16 vCPUs (Intel Xeon).", "r²SCAN single point (8 atoms, 500 k-points): 52 s on 4 vCPUs (Intel Xeon).", "Together these used 21 vCPU-minutes."]}}